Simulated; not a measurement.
{"formula": "Cs2KMn(CN)6", "space_group": "P2_1/c", "property": "dielectric response", "method": {"name": "r²SCAN finite displacements for the vibrations and the Born charges, by forces and Berry phases, and HSE06 perturbation theory for the electronic permittivity, at 0 K, in its magnetic order", "program": "dft", "known_error": "In our tests of this method on magnetic insulators in which HSE06 gave a value, most of them with a U, the electronic permittivity was typically 5% from the measured one (12 crystals, whose mean errors reached 10%), and the static one typically 7% (15, many measured at room temperature, whose mean errors reached 21%)."}, "notes": ["Perturbation theory here doesn't take r²SCAN with spin, so the electronic permittivity is HSE06's, on the same structure.", "The indices and the reflectance, at normal incidence, hold well below the gap and above the vibrations, and the polarisability is by Clausius and Mossotti's relation. A single permittivity is a mean over directions, and the single index and the reflectance follow from the mean electronic permittivity. The principal indices are listed lowest first, and the birefringence is their spread.", "Tensors have x along a and y in the plane of a and b, and a Born tensor is that of the atom at its site's listed position, with a row for each direction of the field. An element's sites are numbered in the structure's order.", "The listed frequencies are harmonic, at Γ and transverse, with each degenerate set given once. Stability away from Γ wasn't calculated.", "The remaining notes are on the crystal's structure and ground state.", "r²SCAN can choose the wrong magnetic order, or give one to a crystal that really has none."], "caution": "Some of these results are doubtful; see the notes after them.", "structure": {"cell": {"a": 7.67, "b": 8.234, "c": 13.417, "beta": 123.38}, "sites": [["Cs", "4e", 0.2164, 0.0755, 0.7438], ["K", "2a", 0, 0, 0], ["Mn", "2d", 0.5, 0, 0.5], ["C", "4e", 0.2581, 0.1283, 0.4673], ["C", "4e", 0.3299, 0.7002, 0.9554], ["C", "4e", 0.4082, 0.0228, 0.3317], ["N", "4e", 0.1121, 0.2033, 0.4454], ["N", "4e", 0.2263, 0.6838, 0.4273], ["N", "4e", 0.3546, 0.0395, 0.2325]], "relaxed_in": "r²SCAN", "starting_structure": "a measured one from the Crystallography Open Database"}, "values": {"static_permittivity": 5.28, "electronic_permittivity": 2.31, "ionic_permittivity": 2.96, "refractive_index": 1.52, "principal_refractive_indices": [1.514, 1.518, 1.532], "birefringence": 0.018, "reflectance_below_the_gap": 0.043, "electronic_polarisability_Å3_per_formula_unit": 25.7, "static_permittivity_tensor": [[5.0, 0, -0.64], [0, 4.81, 0], [-0.64, 0, 6.02]], "electronic_permittivity_tensor": [[2.32, 0, 0.03], [0, 2.31, 0], [0.03, 0, 2.32]], "born_charges_e": [{"site": "Cs", "mean": 1.25, "tensor": [[1.27, 0.05, 0.08], [0.08, 1.26, 0.04], [-0.02, 0.11, 1.22]]}, {"site": "K", "mean": 1.33, "tensor": [[1.27, 0.13, -0.15], [-0.09, 1.38, 0.05], [0.15, 0.07, 1.33]]}, {"site": "Mn", "mean": 0.53, "tensor": [[0.33, 0.35, -0.1], [0.32, 0.62, 0.01], [-0.12, 0.04, 0.63]]}, {"site": "C1", "mean": 0.2, "tensor": [[0.32, -0.28, 0.14], [-0.25, 0.13, 0.09], [0.16, 0.07, 0.15]]}, {"site": "C2", "mean": 0.05, "tensor": [[0.09, -0.07, 0], [-0.04, 0.11, 0.04], [0.04, -0.02, -0.05]]}, {"site": "C3", "mean": 0.07, "tensor": [[0.09, 0, -0.05], [0, -0.03, -0.07], [-0.07, -0.1, 0.16]]}, {"site": "N1", "mean": -0.88, "tensor": [[-1.09, 0.33, -0.1], [0.29, -0.85, 0.04], [-0.13, 0.04, -0.69]]}, {"site": "N2", "mean": -0.81, "tensor": [[-0.78, -0.24, -0.1], [-0.22, -1.02, -0.18], [-0.09, -0.17, -0.64]]}, {"site": "N3", "mean": -0.81, "tensor": [[-0.69, 0.04, 0.14], [0.06, -0.6, 0.11], [0.11, 0.09, -1.13]]}], "infrared_active_frequencies_cm-1": [25, 38, 42, 48, 53, 59, 62, 64, 69, 84, 87, 88, 98, 103, 105, 109, 111, 113, 114, 131, 139, 161, 165, 172, 174, 175, 183, 355, 356, 364, 364, 369, 369, 397, 398, 420, 421, 430, 432, 468, 468, 515, 515, 540, 540, 2141, 2141, 2159, 2159, 2161, 2161], "permittivity_that_each_adds": [0.07, 0.08, 0.54, 0.31, 0.02, 0.15, 0.35, 0.0, 0.26, 0.01, 0.04, 0.06, 0.01, 0.02, 0.22, 0.0, 0.17, 0.03, 0.04, 0.21, 0.0, 0.01, 0.1, 0.1, 0.01, 0.05, 0.0, 0.01, 0.01, 0.0, 0.0, 0.01, 0.01, 0.01, 0.01, 0.0, 0.0, 0.02, 0.01, 0.0, 0.0, 0.0, 0.0, 0.0, 0.0, 0.0, 0.0, 0.0, 0.0, 0.0, 0.0], "other_optical_frequencies_cm-1": [35, 35, 38, 39, 47, 53, 65, 68, 81, 88, 104, 110, 130, 138, 144, 146, 147, 160, 301, 302, 308, 309, 324, 325, 361, 361, 381, 381, 384, 385, 420, 421, 440, 441, 455, 455, 2129, 2136, 2153, 2154, 2173, 2174], "highest_polar_longitudinal_frequency_cm-1": 2163}, "measured": ["Measured: highest zone-centre phonon 2116 cm⁻¹ (powder, infrared absorption)."], "ground_state": {"method": "r²SCAN", "program": "dft", "energy_above_hull_meV_per_atom": 135, "magnetic_order": "ferromagnetic", "kind_of_order_is_decided_in_this_method": false}, "notes_on_the_results": {"notes": ["Of the 2.96 that the ions add to the mean permittivity, 0.54 comes from the vibration at 42 cm⁻¹ (kinetic energy 37% Cs, 25% N, 19% C and 16% Mn), 0.35 from that at 62 cm⁻¹ (39% Cs, 19% N, 15% C, 15% Mn and 12% K) and 0.31 from that at 48 cm⁻¹ (72% Cs and 15% N). The polar vibrations' mean frequency, weighted by what each adds and taken over inverse squares, is 61 cm⁻¹. That leaves out those under 38 cm⁻¹, which together add only 0.07.", "The lowest optical vibration's kinetic energy is 62% Cs, 16% N and 11% C, and the highest one's 56% C and 44% N.", "Where the gap without exact exchange is narrow or closed, as it is here, HSE06's electronic permittivity can be far off.", "The structure's symmetry forbids piezoelectricity.", "For comparison, the crystal was relaxed again and calculated wholly in PBEsol, with a U of 3.9 eV on Mn. Its volume there is 1.2% smaller. Its gap on the k-mesh is then 2.31 eV. That gives a mean electronic permittivity of 2.44 and a static one of 6.11, with the lowest vibration at 23 cm⁻¹. That relaxation, and any run in PBEsol with phonons or Berry phases, count in this record's times, but not in its values.", "The remaining notes are on the crystal's structure and ground state.", "The magnetic order is undecided, since the lowest states are too close to rank with confidence. The spins lie 7.7 Å or more apart and hardly couple, so they would be paramagnetic at all but the lowest temperatures.", "Without a U, the gap in r²SCAN of a compound with moments on an open d shell can be several times too narrow."]}, "run_times": {"this_property": ["r²SCAN finite-difference Γ-point phonons with their ground state, 2 runs (32 atoms, spin-polarised): 93 min (60 k-points) and 8.7 h (240 k-points) on 16 vCPUs (Intel Xeon).", "r²SCAN single point with Berry-phase polarisation, 49 runs (32 atoms, 100 k-points, spin-polarised): 72 s to 6.2 min each on 16 vCPUs (Intel Xeon), summing to 3.1 h.", "HSE06 single point (32 atoms, 12 k-points, spin-polarised): 2.3 min on 16 vCPUs (Intel Xeon).", "HSE06 DFPT permittivity and Born charges with their ground state (32 atoms, 12 k-points, further k-points of its own for the field's response, spin-polarised): 10 min on 32 vCPUs (Intel Xeon).", "PBEsol+U single point, 2 runs (32 atoms, 18 k-points, spin-polarised): 39 to 91 s each on 4 vCPUs (Intel Xeon).", "PBEsol+U single point (32 atoms, 60 k-points, spin-polarised): 59 s on 16 vCPUs (Intel Xeon).", "PBEsol+U search for the lowest filling of the orbitals (32 atoms, 4 k-points, spin-polarised, light settings): 5.0 min on 4 vCPUs (Intel Xeon).", "PBEsol+U relaxation (32 atoms, 18 k-points, spin-polarised, 6 steps): 32 s on 16 vCPUs (Intel Xeon).", "PBEsol+U single point with band energies, 2 runs (32 atoms, 60 k-points, spin-polarised): 43 s (bands at 56 k-points) and 2.2 min (bands at 79 k-points) on 16 vCPUs (Intel Xeon).", "PBEsol+U DFPT Γ-point phonons, permittivity and Born charges with their ground state (32 atoms, 24 k-points, spin-polarised): 96 min on 16 vCPUs (Intel Xeon).", "Together these used 248 vCPU-hours."]}}